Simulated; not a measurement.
{"formula": "Cs4La3YS8", "space_group": "R-3m", "property": "band gap", "method": {"name": "HSE06, without phonons or spin–orbit coupling, but for the values that name the coupling", "program": "dft", "known_error": "In our tests on 150 semiconductors to which it gave 1 to 4 eV, HSE06 missed the measured gap by 0.3 eV on average, and was up to about 1 eV too narrow in ionic ones."}, "notes": ["Whether the gap is direct is left open, since the calculated cell is nearly 4 copies of a smaller one, whose bands it folds together.", "In our tests on 16 gaps under 4 eV, HSE06 with the coupling was 0.2 eV narrower than measured on average, and it can be 1 eV narrower in an ionic crystal."], "structure": {"cell": {"a": 8.497, "c": 24.099}, "sites": [["Cs", "3a", 0, 0, 0], ["Cs", "9e", 0.5, 0, 0], ["La", "9d", 0.5, 0, 0.5], ["Y", "3b", 0, 0, 0.5], ["S", "6c", 0, 0, 0.2303], ["S", "18h", 0.161, 0.839, 0.5622]], "relaxed_in": "r²SCAN+rVV10", "starting_structure": "a calculated one from the Alexandria database"}, "values": {"band_gap_eV": 3.22, "gap_type": null, "least_direct_gap_eV": null, "band_gap_with_spin_orbit_eV": 3.17}, "ground_state": {"method": "r²SCAN+rVV10", "program": "dft", "energy_above_hull_meV_per_atom": 10, "band_gap_eV": 2.66, "magnetic_order": "none"}, "notes_on_the_results": {"notes": ["The gap with spin–orbit coupling is HSE06's, less the 0.05 eV that the coupling takes from the gap in r²SCAN on this structure."]}, "run_times": {"this_property": ["HSE06 single point with band energies (16 atoms, 25 k-points, bands at 4 k-points): 37 s on 16 vCPUs (Intel Xeon).", "r²SCAN single point, 2 runs (16 atoms): 6 s (25 k-points) and 12 s (108 k-points) on 4 vCPUs (AMD EPYC).", "r²SCAN single point with band energies (16 atoms, 25 k-points, bands at 28 k-points): 12 s on 16 vCPUs (Intel Xeon).", "r²SCAN single point with band energies (16 atoms, 25 k-points, bands at 3 k-points): 7 s on 4 vCPUs (AMD EPYC).", "r²SCAN+SOC single point with band energies (16 atoms, 25 k-points, with a search for the band edges over many further k-points): 16 s on 16 vCPUs (Intel Xeon).", "Together these used 19 vCPU-minutes.", "Of these, the runs added for a study of the band edges with spin–orbit coupling (methods run: r²SCAN, r²SCAN+SOC) used 9.1 vCPU-minutes.", "A calculation may also rest on runs that weren't added for it."]}}